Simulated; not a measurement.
{"formula": "Mn2Rh3Ge", "space_group": "P-3m1", "property": "magnetic moments under pressure", "method": {"name": "r²SCAN, from cells of slightly less and more volume with the shape and atoms relaxed, at 0 K", "program": "dft", "known_error": "In our tests of r²SCAN on three strongly magnetic metals, the net moment's fall with pressure was within 12% of the measured one in two of them, but three times too small in YFe₂, and in 29 crystals whose d ln m/d ln V was 1 or more, another meta-GGA found no magnetic order in half, and typically differed by a factor of two in the rest."}, "notes": ["r²SCAN can give V, Cr or Mn moments that are too large, or that the real metal lacks, and may then make it far too soft. In one test, on ten metals in which a third or more of the atoms were of those elements and had at least 1 μB, three bulk moduli were 24 to 43% below the measured ones, and the rest within 18%.", "The remaining notes are on the crystal's structure and ground state.", "r²SCAN can give a metal moments that are too large, or that the real one lacks, and can choose the wrong order.", "r²SCAN's large moments on Mn made several metals' volumes over 5% too large in our tests."], "values": {"log_moment_slope_with_log_volume": 0.31, "hydrostatic_bulk_modulus_GPa": 195}, "structure": {"cell": {"a": 4.267, "c": 5.248}, "sites": [["Mn", "2d", "1/3", "2/3", 0.1608], ["Rh", "1a", 0, 0, 0], ["Rh", "2d", "1/3", "2/3", 0.6605], ["Ge", "1b", 0, 0, 0.5]], "relaxed_in": "r²SCAN", "starting_structure": "a guess, made by putting other elements into another crystal's structure, and relaxing or resizing it with learned potentials"}, "ground_state": {"method": "r²SCAN", "program": "dft", "energy_above_hull_meV_per_atom": 0, "magnetic_order": "ferromagnetic"}, "notes_on_the_results": {"notes": ["With 2% less and more volume (steps of 0.02 in ln V), and the shape and atoms relaxed, in the same magnetic order, the pressure changes by +4.09 and −3.70 GPa, which is a bulk modulus of 195 GPa. Each 1% of volume changes a by 0.32% and c by 0.35%.", "The integral of the spin density's size, which is 1.62 μB per atom, changes by −0.62% when squeezed and by +0.61% when stretched, so d ln m/d ln V is 0.31. The net moment changes by −0.044 and +0.045 μB per formula unit."]}, "run_times": {"this_property": ["r²SCAN relaxation in a fixed cell, 5 runs (6 atoms, 1,152 k-points, spin-polarised): from 11 s (1 step) to 19 s (3 steps) on 16 vCPUs (AMD EPYC), summing to 78 s."]}}